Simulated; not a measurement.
{"material": "amorphous SiO₂/largely crystalline HfO₂ with an oxide layer of 75% Sr and 25% In", "family": "dipole layers between amorphous silica and largely crystalline hafnia", "design": {"dopant": "Sr", "codopant": "In", "share": 25}, "added_cations_1e14_per_cm2": {"In": 1.81, "Sr": 5.44}, "method": "Learned potentials made this structure. NEP89 quenched the two films, and PET-MAD relaxed them, and then, with every mass set to 25 u, melted the middle of the stack at 5000 K, held it at 3200 K for 4.5 ps, cooled it to 1400 K in 9 ps and then to 100 K, and relaxed it. r²SCAN at 500 eV (PAW, Γ point, dipole correction) then relaxed it for up to 12 steps, towards 0.12 eV/Å. Atoms tagged 0 stayed where the potentials put them, and those tagged 2 moved as one body. The undoped stacks' and crystalline oxides' values were calculated beforehand in the DFT code, with the same PAW files. A threshold shift is the vacuum step of a blank, which is the same stack with a layer of HfO₂, less this stack's.", "check_against_measurements": "This method missed its check: for six elements, differences between mean shifts were 0.32 V off, where 0.25 was allowed and predicting no change gives 0.44. That supports a large change's direction, and not its size. The other quantities are unchecked. No measured shift was compared for In. Measured with Sr alone, in other stacks: the most negative of five caps of unknown dose (Kirsch et al., Applied Physics Letters, 2008), whose shifts were 0.25 to 0.6 V in size (Sivasubramani et al., VLSI Symposium 2007).", "limits": "There is no silicon channel, gate metal or fixed charge, and the layer was put at the interface by hand. The potentials have no explicit long-range electrostatics. PET-MAD's energies favour large dipoles more than r²SCAN's do, so it probably exaggerates differences between layers. The slab's free faces can set its gap. The melt's height is fixed by an assumed volume for each oxide, which the added thickness mostly repeats.", "note": "This is one small glass. Its step scatters from glass to glass by 0.6 to 1.2 V, depending on the layer, so only the mean of many is a prediction. A state's shares are as the DFT code divides it among the atoms, and another division would give other shares.", "zero_of_the_shifts": "The blank only adds HfO₂ to HfO₂, which should shift nothing, yet its vacuum step lies 0.26 ± 0.05 V from that of the stack with no layer, for an unknown cause. So the zero of these shifts is unsure by about that much, and those from the blank were mostly more negative than the measured ones.", "threshold_shift_of_all_cells_V": {"mean": -1.067, "standard_error": 0.08, "cells": 127, "mean_from_the_stack_with_no_layer": -0.805}, "r2SCAN": {"vacuum_step_hafnia_less_silica_eV": -0.684, "slab_gap_eV": 3.923, "highest_filled_state_shares": {"O": 0.94, "Si": 0.0, "Hf": 0.04, "In": 0.01, "Sr": 0.01}, "lowest_empty_state_shares": {"O": 0.61, "Si": 0.08, "Hf": 0.06, "In": 0.13, "Sr": 0.12}, "threshold_shift_V": -0.938, "largest_force_left_eV_per_angstrom": 0.08, "dopants": {"In": {"effective_coordination_number": 5.46, "oxygen_bond_angstrom": 2.187, "share_of_its_oxygens_on_Si": 0.42, "share_of_its_oxygens_on_Hf": 0.58}, "Sr": {"effective_coordination_number": 5.05, "oxygen_bond_angstrom": 2.497, "share_of_its_oxygens_on_Si": 0.52, "share_of_its_oxygens_on_Hf": 0.52}}, "Si_O_Si_bridges": 43, "oxygens_on_one_Si": 11, "O_O_bonds": 0}, "structure_from_the_learned_potentials": {"cell_angstrom": [10.5, 10.5, 29.0], "elements": "O Si O Si O O O Si Si Si Si O O O O O O O Si O O O O O O O O Si Si O O O Si Si Si Si O O O O O Si O Si Si O O Si O O O Si Si Si O O Si O O O O O O O O O O Si Si O O Si O O O O Hf O Hf O Hf O O O O O O O Hf O O O O Hf O Hf Hf Hf Hf Hf O O O O O O O O Hf Hf O O O O O O O O Hf Hf O O Hf O Hf O O Hf O Hf O Hf O O Hf O Hf O Hf Hf O Hf O O O O O O O In Sr O Sr O Sr Sr In Sr O O Sr", "tags": "11100011011101111000110011011101001011001111000111100000000100000100000112211211111112122112122122112222121111211122211212222222211211212212112211111111111111111", "positions_angstrom": [[8.582, 4.061, 12.032], [4.251, 1.162, 16.27], [7.051, 2.534, 10.262], [8.991, 2.382, 6.434], [5.299, 9.043, 7.333], [9.316, 6.219, 5.348], [2.458, 0.66, 13.063], [9.098, 0.388, 11.536], [4.609, 7.704, 7.916], [1.728, 4.224, 11.497], [7.473, 2.854, 11.841], [1.774, 0.052, 10.465], [9.418, 9.768, 7.695], [0.079, 0.628, 12.137], [6.904, 5.71, 9.832], [5.102, 6.298, 11.778], [4.35, 5.113, 9.61], [3.86, 3.095, 8.221], [1.38, 1.75, 6.793], [6.755, 5.609, 5.34], [3.014, 4.692, 12.411], [4.82, 7.605, 9.534], [10.026, 8.776, 5.347], [5.055, 3.831, 6.082], [8.117, 1.437, 12.363], [8.853, 0.749, 9.957], [8.08, 2.36, 7.788], [5.4, 6.182, 10.177], [9.445, 5.369, 11.565], [8.85, 6.714, 12.224], [10.437, 7.407, 7.546], [2.724, 1.083, 16.924], [5.292, 5.45, 6.014], [2.692, 6.386, 6.365], [2.716, 0.984, 9.494], [8.342, 5.941, 8.974], [6.214, 3.129, 12.821], [9.479, 5.374, 9.942], [0.071, 2.704, 6.706], [8.96, 0.892, 5.729], [1.97, 4.338, 9.894], [1.687, 1.202, 11.756], [0.541, 5.284, 11.951], [9.075, 8.197, 12.918], [9.948, 10.167, 6.197], [8.339, 5.241, 7.533], [8.464, 3.611, 5.515], [7.653, 1.479, 9.112], [8.594, 9.399, 11.92], [1.178, 2.8, 11.99], [4.765, 10.457, 15.343], [4.161, 2.634, 6.699], [5.199, 0.071, 7.848], [8.218, 5.172, 5.914], [0.951, 0.298, 6.195], [2.693, 2.35, 6.027], [10.4, 7.28, 5.915], [2.547, 5.174, 7.458], [3.906, 0.121, 8.826], [10.406, 8.504, 9.891], [8.208, 7.57, 8.814], [5.4, 6.366, 7.381], [3.919, 6.022, 5.331], [6.625, 0.3, 8.556], [1.715, 1.569, 8.356], [3.14, 1.897, 10.776], [4.995, 1.237, 6.722], [9.597, 8.398, 8.545], [3.162, 4.442, 8.786], [3.12, 7.67, 7.259], [1.366, 6.71, 5.513], [3.995, 5.936, 12.921], [0.798, 2.82, 15.987], [1.859, 9.646, 23.665], [1.86, 6.148, 23.669], [5.484, 6.158, 20.023], [4.138, 4.331, 19.398], [1.857, 2.646, 23.665], [6.891, 2.642, 18.198], [7.988, 0.961, 18.152], [1.404, 9.655, 17.541], [0.725, 7.848, 18.201], [2.36, 6.407, 16.254], [0.281, 6.089, 19.998], [5.147, 1.356, 17.661], [4.264, 4.399, 21.656], [2.936, 2.404, 19.461], [9.514, 4.404, 21.654], [3.01, 7.897, 23.241], [0.205, 4.451, 18.0], [5.466, 2.584, 19.927], [9.517, 7.896, 21.656], [10.22, 9.66, 19.989], [3.006, 0.897, 23.238], [6.785, 0.899, 21.852], [9.332, 4.418, 19.586], [0.424, 9.646, 22.136], [5.675, 6.148, 22.14], [9.604, 7.753, 19.548], [9.406, 1.042, 19.497], [9.51, 0.903, 21.653], [1.539, 4.399, 21.851], [9.55, 9.65, 23.604], [9.548, 2.651, 23.605], [8.047, 4.397, 18.014], [9.552, 6.148, 23.611], [3.045, 6.255, 19.382], [4.724, 5.419, 14.292], [8.794, 7.831, 16.073], [6.836, 6.177, 18.219], [6.789, 4.4, 21.85], [2.778, 4.23, 17.778], [8.184, 2.741, 19.873], [3.056, 7.193, 13.329], [4.26, 0.898, 21.655], [7.111, 6.148, 23.668], [4.301, 9.649, 23.613], [0.394, 0.849, 18.049], [1.583, 5.981, 18.075], [8.256, 0.899, 23.237], [3.034, 9.57, 18.906], [4.301, 6.146, 23.609], [8.26, 7.897, 23.24], [1.544, 7.898, 21.849], [3.006, 4.396, 23.24], [7.108, 2.65, 23.667], [6.791, 7.897, 21.851], [5.671, 2.649, 22.139], [7.11, 9.647, 23.666], [4.216, 0.849, 19.472], [7.196, 2.903, 16.057], [5.672, 9.647, 22.14], [5.53, 4.461, 18.009], [5.374, 9.679, 20.046], [0.421, 2.649, 22.136], [8.285, 7.971, 18.048], [8.258, 4.399, 23.239], [1.535, 0.898, 21.849], [1.409, 2.644, 17.983], [0.423, 6.149, 22.14], [0.224, 2.676, 19.878], [4.33, 7.945, 19.515], [4.266, 7.904, 21.658], [4.298, 2.648, 23.608], [4.309, 2.499, 15.257], [10.233, 9.314, 16.189], [8.162, 8.341, 14.236], [7.316, 6.342, 16.232], [8.232, 6.173, 19.782], [1.265, 7.629, 14.915], [1.657, 8.263, 11.269], [10.139, 6.469, 15.604], [0.695, 0.642, 14.755], [5.314, 7.597, 17.86], [4.539, 7.997, 15.639], [4.781, 1.047, 13.128], [5.944, 3.85, 14.856], [2.569, 4.209, 15.218], [0.184, 8.345, 13.239], [2.306, 9.171, 15.825], [9.24, 4.249, 15.949]]}, "structure_after_r2SCAN": {"cell_angstrom": [10.5, 10.5, 29.0], "elements": "O Si O Si O O O Si Si Si Si O O O O O O O Si O O O O O O O O Si Si O O O Si Si Si Si O O O O O Si O Si Si O O Si O O O Si Si Si O O Si O O O O O O O O O O Si Si O O Si O O O O Hf O Hf O Hf O O O O O O O Hf O O O O Hf O Hf Hf Hf Hf Hf O O O O O O O O Hf Hf O O O O O O O O Hf Hf O O Hf O Hf O O Hf O Hf O Hf O O Hf O Hf O Hf Hf O Hf O O O O O O O In Sr O Sr O Sr Sr In Sr O O Sr", "tags": "11100011011101111000110011011101001011001111000111100000000100000100000112211211111112122112122122112222121111211122211212222222211211212212112211111111111111111", "positions_angstrom": [[8.633, 3.987, 11.976], [4.32, 0.634, 15.811], [7.032, 2.505, 10.235], [8.991, 2.382, 6.434], [5.299, 9.043, 7.333], [9.316, 6.219, 5.348], [2.469, 0.724, 13.044], [9.092, 0.354, 11.482], [4.609, 7.704, 7.916], [1.677, 4.129, 11.373], [7.474, 2.829, 11.812], [1.803, 0.022, 10.445], [9.418, 9.768, 7.695], [0.079, 0.5, 12.095], [6.897, 5.691, 9.796], [5.126, 6.202, 11.772], [4.309, 5.141, 9.615], [3.86, 3.095, 8.221], [1.38, 1.75, 6.793], [6.755, 5.609, 5.34], [3.027, 4.466, 12.222], [4.828, 7.6, 9.536], [10.026, 8.776, 5.347], [5.055, 3.831, 6.082], [8.138, 1.41, 12.308], [8.881, 0.755, 9.909], [8.08, 2.36, 7.788], [5.408, 6.166, 10.175], [9.46, 5.285, 11.466], [8.793, 6.666, 11.915], [10.437, 7.407, 7.546], [2.841, 0.496, 16.511], [5.292, 5.45, 6.014], [2.692, 6.386, 6.365], [2.717, 0.986, 9.486], [8.342, 5.941, 8.974], [6.231, 3.114, 12.772], [9.496, 5.264, 9.84], [0.071, 2.704, 6.706], [8.96, 0.892, 5.729], [1.903, 4.286, 9.786], [1.65, 1.156, 11.739], [0.553, 5.234, 11.863], [9.004, 8.089, 12.69], [9.948, 10.167, 6.197], [8.339, 5.241, 7.533], [8.464, 3.611, 5.515], [7.658, 1.476, 9.099], [8.522, 9.377, 11.814], [1.06, 2.729, 11.859], [4.745, 10.004, 14.756], [4.161, 2.634, 6.699], [5.199, 0.071, 7.848], [8.218, 5.172, 5.914], [0.951, 0.298, 6.195], [2.693, 2.35, 6.027], [10.4, 7.28, 5.915], [2.547, 5.174, 7.458], [3.906, 0.121, 8.826], [10.399, 8.514, 9.885], [8.208, 7.57, 8.814], [5.4, 6.366, 7.381], [3.919, 6.022, 5.331], [6.625, 0.3, 8.556], [1.715, 1.569, 8.356], [3.132, 1.909, 10.748], [4.995, 1.237, 6.722], [9.597, 8.398, 8.545], [3.162, 4.442, 8.786], [3.12, 7.67, 7.259], [1.366, 6.71, 5.513], [3.965, 5.694, 12.817], [0.808, 2.088, 15.551], [1.96, 8.82, 23.133], [1.961, 5.322, 23.137], [5.581, 5.318, 19.482], [4.225, 3.519, 18.875], [1.958, 1.82, 23.133], [7.003, 1.788, 17.619], [8.082, 0.1, 17.608], [1.327, 8.785, 17.289], [0.726, 6.942, 17.755], [2.084, 5.541, 15.749], [0.337, 5.245, 19.5], [5.269, 0.558, 17.177], [4.365, 3.573, 21.124], [3.033, 1.635, 19.017], [9.615, 3.578, 21.122], [3.111, 7.071, 22.709], [0.227, 3.651, 17.499], [5.566, 1.812, 19.39], [9.618, 7.07, 21.124], [10.363, 8.825, 19.369], [3.107, 0.071, 22.706], [6.886, 0.073, 21.32], [9.385, 3.591, 19.075], [0.525, 8.82, 21.604], [5.776, 5.322, 21.608], [9.628, 6.887, 19.051], [9.48, 0.229, 18.965], [9.612, 0.077, 21.121], [1.64, 3.573, 21.319], [9.651, 8.824, 23.072], [9.649, 1.825, 23.073], [8.079, 3.651, 17.533], [9.653, 5.322, 23.079], [3.141, 5.461, 18.892], [4.606, 5.143, 14.186], [8.671, 7.062, 15.557], [6.878, 5.376, 17.802], [6.89, 3.574, 21.318], [2.834, 3.438, 17.314], [8.28, 1.898, 19.321], [2.966, 6.944, 13.104], [4.361, 0.072, 21.123], [7.212, 5.322, 23.136], [4.402, 8.823, 23.081], [0.42, 0.078, 17.471], [1.633, 5.119, 17.631], [8.357, 0.073, 22.705], [3.073, 8.775, 18.464], [4.402, 5.32, 23.077], [8.361, 7.071, 22.708], [1.645, 7.072, 21.317], [3.108, 3.57, 22.707], [7.209, 1.824, 23.134], [6.892, 7.071, 21.319], [5.772, 1.823, 21.607], [7.211, 8.821, 23.134], [4.29, 0.074, 18.959], [7.239, 2.172, 15.614], [5.773, 8.821, 21.608], [5.542, 3.704, 17.375], [5.455, 8.877, 19.515], [0.522, 1.823, 21.604], [8.265, 7.04, 17.554], [8.359, 3.573, 22.707], [1.636, 0.072, 21.317], [1.488, 1.865, 17.498], [0.524, 5.323, 21.608], [0.313, 1.848, 19.363], [4.375, 7.165, 19.003], [4.367, 7.078, 21.126], [4.399, 1.822, 23.076], [4.46, 2.075, 15.006], [10.191, 8.376, 15.877], [8.005, 8.05, 13.965], [7.216, 5.441, 15.663], [8.282, 5.341, 19.367], [1.147, 6.982, 14.568], [1.692, 8.189, 11.178], [9.916, 5.772, 14.784], [0.703, -0.094, 14.591], [5.373, 6.836, 17.362], [4.558, 7.639, 15.233], [4.9, 0.959, 12.805], [5.999, 3.701, 14.972], [2.535, 3.419, 14.64], [0.104, 8.208, 13.053], [2.27, 8.456, 15.585], [9.303, 3.468, 15.377]]}, "run_times": ["melt and quench of 2 cells with the learned potential PET-MAD, 64 runs (161 atoms): 3,834 to 8,552 s each on 4 vCPUs (AMD EPYC).", "r²SCAN relaxation, 128 runs (161 atoms): 103 to 1,333 s each on 16 vCPUs (AMD EPYC, Intel Xeon).", "HSE06 single point, 4 runs (161 atoms): 414 to 574 s each on 16 vCPUs (AMD EPYC)."]}